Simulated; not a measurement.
{"formula": "C6H4O4N2·2H2O", "space_group": "P-1", "property": "electric field gradients and quadrupole couplings", "method": {"name": "r²SCAN+rVV10", "program": "dft", "known_error": "In our tests on 74 crystals, 83 quadrupole couplings of various elements lay typically 10% from the measured ones, and within 25% four times in five, though small ones can be far off."}, "notes": ["The gradients are for atoms at rest. Vzz is the tensor's principal value of largest size. A coupling is the size of eQVzz/h, for the isotope's tabulated quadrupole moment Q (Stone, IAEA, INDC(NDS)-0833, 2021). A site's number counts its element's sites in the structure's order.", "Our tests had no ²H, and no ¹⁴N in a molecule. Where water or a CH₃, NH₃ or NH₄ group turns, a measured coupling is an average, and can be far smaller.", "The remaining notes are on the crystal's structure and ground state.", "A measured crystal that otherwise matches it is reported with a distortion to a lower symmetry, which the calculated one lacks.", "In a crystal of molecules, the gap in r²SCAN+rVV10 was typically 35 to 45% narrower than by G₀W₀ in our tests."], "values": {"sites": {"C1": {"Vzz_1e21_V_per_m2": 2.55, "asymmetry": 0.59}, "C2": {"Vzz_1e21_V_per_m2": 3.56, "asymmetry": 0.63}, "C3": {"Vzz_1e21_V_per_m2": 3.52, "asymmetry": 0.66}, "H1": {"Vzz_1e21_V_per_m2": 3.13, "asymmetry": 0.16, "isotope": "2H", "quadrupole_coupling_size_MHz": 0.217, "highest_NQR_line_MHz": 0.171}, "H2": {"Vzz_1e21_V_per_m2": 1.74, "asymmetry": 0.2, "isotope": "2H", "quadrupole_coupling_size_MHz": 0.12, "highest_NQR_line_MHz": 0.096}, "H3": {"Vzz_1e21_V_per_m2": 2.73, "asymmetry": 0.06, "isotope": "2H", "quadrupole_coupling_size_MHz": 0.188, "highest_NQR_line_MHz": 0.144}, "H4": {"Vzz_1e21_V_per_m2": 3.68, "asymmetry": 0.13, "isotope": "2H", "quadrupole_coupling_size_MHz": 0.254, "highest_NQR_line_MHz": 0.199}, "O1": {"Vzz_1e21_V_per_m2": 11.9, "asymmetry": 0.09, "isotope": "17O", "quadrupole_coupling_size_MHz": 7.38, "highest_NQR_line_MHz": 2.21}, "O2": {"Vzz_1e21_V_per_m2": -14.4, "asymmetry": 0.64, "isotope": "17O", "quadrupole_coupling_size_MHz": 8.92, "highest_NQR_line_MHz": 2.5}, "O3": {"Vzz_1e21_V_per_m2": -13.8, "asymmetry": 0.22, "isotope": "17O", "quadrupole_coupling_size_MHz": 8.55, "highest_NQR_line_MHz": 2.54}, "N": {"Vzz_1e21_V_per_m2": -9.84, "asymmetry": 0.43, "Vzz_axis": "at 58° to its shortest bond (to C)", "isotope": "14N", "quadrupole_coupling_size_MHz": 4.86, "highest_NQR_line_MHz": 4.18}}}, "structure": {"cell": {"a": 6.524, "b": 5.063, "c": 6.767, "alpha": 100.7, "beta": 118.34, "gamma": 98.13}, "sites": [["C", "2i", 0.1072, 0.9846, 0.2191], ["C", "2i", 0.1966, 0.2057, 0.1611], ["C", "2i", 0.2308, 0.9726, 0.4669], ["H", "2i", 0.2229, 0.5166, 0.8902], ["H", "2i", 0.2323, 0.7352, 0.6634], ["H", "2i", 0.3563, 0.3716, 0.2919], ["H", "2i", 0.4461, 0.7737, 0.0572], ["O", "2i", 0.1476, 0.7381, 0.4903], ["O", "2i", 0.311, 0.696, 0.8962], ["O", "2i", 0.3934, 0.1699, 0.6267], ["N", "2i", 0.0887, 0.2196, 0.9419]], "relaxed_in": "r²SCAN+rVV10", "starting_structure": "a measured one from the Crystallography Open Database"}, "ground_state": {"method": "r²SCAN+rVV10", "program": "dft", "energy_above_hull_meV_per_atom": 164, "magnetic_order": "none"}, "notes_on_the_results": {"notes": ["By Löwdin's projections, N's p orbital along the axis of Vzz holds 1.58 electrons, and the two across it 1.13 each on average. These counts move charge from anions to cations, so they compare only between sites with like neighbours, and to about 0.03 electron. In our tests such counts followed large changes of a gradient, but not always those of about 10%.", "The remaining notes are on the crystal's structure and ground state.", "Its volume ends 10% smaller than in the measured structure from which it began. The calculation leaves out thermal and zero-point expansion.", "The crystal's relaxation began in space group P-1 with 44 atoms in the primitive cell, and ended within 0.03 Å of a smaller cell in that group."]}, "run_times": {"this_property": ["r²SCAN+rVV10 single point with electric field gradients (22 atoms, 240 k-points): 16 s on 16 vCPUs (Intel Xeon).", "r²SCAN+rVV10 single point (22 atoms, 240 k-points): 31 s on 16 vCPUs (Intel Xeon).", "Together these used 13 vCPU-minutes."]}}